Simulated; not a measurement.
{"formula": "Ti2Ta4In3C3", "space_group": "C2/c", "property": "relaxed structure and formation energy", "method": {"name": "r²SCAN", "program": "dft", "known_error": "On alloys and other crystals with few anions or none in our tests, it missed measured formation enthalpies by 0.05 eV per atom and volumes by 1.5% on average. Its competing phases and elements may have used any of our builds. Put on one zero, their energies agreed within 0.13 meV per atom in nine of ten, but about one magnetic run in fifty ended in another state."}, "notes": ["A learned potential took the relaxation's first steps, and DFT finished it. No distortion of lower symmetry was looked for, except any that an order of spins or orbitals brings, so the crystal may be unstable against one.", "The values with spin–orbit coupling rest on a further run, with no atom moved. All the others leave it out.", "The hull is built from a list of measured and predicted phases of these elements, in the same method. Most of those were relaxed by a learned potential and then loosely by DFT, which in a few left the potential's cell as it was.", "In our tests the cohesive energies of 22 transition metals missed by 0.4 eV per atom on average, and a compound carries its elements' errors in proportion.", "The states at the Fermi level are averaged over about 0.1 eV.", "A label such as Ta1 counts that element's sites, in the structure's order.", "The formation energy is relative to ω-Ti (lower in r²SCAN than its usual form), bcc Ta, tetragonal In and graphite.", "Our list of phases has no other structure of this formula, so none was compared."], "structure": {"cell": {"a": 9.391, "b": 5.425, "c": 14.744, "beta": 102.28}, "sites": [["Ti", "8f", 0.0542, 0.082, 0.9172], ["Ta", "8f", 0.1107, 0.4134, 0.0825], ["Ta", "8f", 0.2241, 0.418, 0.4175], ["In", "4e", 0, 0.5857, 0.25], ["In", "8f", 0.1658, 0.0825, 0.2506], ["C", "4c", 0.25, 0.25, 0], ["C", "8f", 0.0829, 0.2485, 0.5]], "relaxed_in": "r²SCAN", "before_relaxation": {"source": "a calculated one from the Open Quantum Materials Database", "space_group": "C2/c", "cell": {"a": 9.448, "b": 5.454, "c": 14.793, "beta": 102.31}, "sites": [["Ti", "8f", 0.0541, 0.082, 0.9174], ["Ta", "8f", 0.1106, 0.4129, 0.0822], ["Ta", "8f", 0.2244, 0.4181, 0.4178], ["In", "4e", 0, 0.5847, 0.25], ["In", "8f", 0.1655, 0.0808, 0.2508], ["C", "4c", 0.25, 0.25, 0], ["C", "8f", 0.0831, 0.249, 0.5]]}}, "values": {"formation_energy_eV_per_atom": -0.609, "energy_above_hull_meV_per_atom": 10, "cohesive_energy_eV_per_atom": 6.54, "band_gap_eV": 0.0, "states_at_fermi_level_per_eV_per_atom": 0.3, "unenhanced_sommerfeld_coefficient_mJ_per_K2_per_mol_of_atoms": 0.71, "density_g_per_cm3": 10.86, "volume_Å3_per_atom": 15.29, "magnetic_order": "none", "formation_energy_with_spin_orbit_eV_per_atom": -0.613, "band_gap_with_spin_orbit_eV": 0.0, "states_at_fermi_level_with_spin_orbit_per_eV_per_atom": 0.28, "dimensions_of_bonding": 3, "is_polar": false, "nearest_neighbours_Å": {"Ta–C": 2.15, "Ti–C": 2.15, "Ti–In": 3.0}, "neighbours": {"Ti": "3 C (2 at 2.15 and 1 at 2.18 Å), 1 Ti at 2.98 Å, 8 Ta (2 at 2.98, 2 at 3.10 and 4 at 3.15 Å) and 3 In (2 at 3.00 and 1 at 3.01 Å)", "Ta1 and Ta2": "3 C at 2.15 to 2.19 Å, 4 Ti at 2.98 to 3.15 Å, 5 Ta at 2.99 to 3.15 Å and 3 In at 3.01 to 3.02 Å", "In1 and In2": "2 Ti at 3.00 to 3.01 Å, 4 Ta at 3.01 to 3.02 Å and 6 In at 3.11 to 3.14 Å [anticuboctahedron]", "C1": "4 Ta at 2.16 Å and 2 Ti at 2.18 Å [CTa₄Ti₂ octahedron, angles 87 to 93°]", "C2": "2 Ti at 2.15 Å and 4 Ta (2 at 2.15, 1 at 2.18 and 1 at 2.19 Å) [CTi₂Ta₄ octahedron, angles 87 to 93°]"}, "lowest_mixture_of_other_formulas": [{"formula": "Ti4Ta2In3C3", "space_group": "C2/c", "share_of_atoms": 0.5, "formation_energy_eV_per_atom": -0.715, "structure_is_from": "OQMD"}, {"formula": "Ta2C", "space_group": "P-3m1", "share_of_atoms": 0.375, "formation_energy_eV_per_atom": -0.698, "structure_is_from": "the Materials Project"}, {"formula": "In", "share_of_atoms": 0.125}], "energy_above_that_mixture_meV_per_atom": 10}, "notes_on_the_results": {"notes": ["Through its 3 C, Ti shares edges with 1 Ti and 2 Ta, and corners with 1 Ti (Ti–C–Ti 180°) and 8 Ta. Through its 3 C, each Ta shares edges with 1 Ti and 2 Ta, and corners with 4 Ti and 5 Ta (Ta–C–Ta 92 to 180°). That count leaves out In.", "No lower state came from starting with parallel or opposed spins."]}, "run_times": {"relaxation_and_ground_state": ["The learned potential PET-MAD, first guess at the structure, which DFT may not use (24 atoms): 15 s on 4 vCPUs (AMD EPYC).", "r²SCAN single point, 11 runs: from 18 s (24 atoms, 96 k-points, light settings) to 92 s (48 atoms, 48 k-points, spin-polarised, light settings) on 16 vCPUs (Intel Xeon), summing to 8.0 min.", "r²SCAN relaxation (24 atoms, 120 k-points, 5 steps): 35 s on 16 vCPUs (Intel Xeon).", "r²SCAN single point with band energies (24 atoms, 120 k-points, bands at 164 k-points): 59 s on 16 vCPUs (Intel Xeon).", "r²SCAN single point with density of states (24 atoms, 54 k-points, 432-point k-mesh for the density of states): 31 s on 16 vCPUs (Intel Xeon).", "r²SCAN+SOC single point with density of states (24 atoms, 54 k-points, 432-point k-mesh for the density of states): 2.7 min on 16 vCPUs (Intel Xeon).", "Together these used 3.4 vCPU-hours."]}}